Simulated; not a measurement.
{"formula": "Cs2SrThSe4", "space_group": "P2/m", "property": "refractive index and optical absorption", "method": {"name": "r²SCAN+rVV10 by independent particles, moved to HSE06's gap, without excitons, local fields, phonons or spin–orbit coupling", "program": "dft", "known_error": "In our tests on 54 crystals with direct gaps over 1.2 eV, it missed the refractive index measured below the gap by 3% on average, while Abbe numbers were about a quarter too high, and absorption near the edge was often only half the measured."}, "notes": ["The onsets share the error of HSE06's gap. In our tests on 150 semiconductors to which it gave 1 to 4 eV, HSE06 missed the measured gap by 0.3 eV on average, and was up to about 1 eV too narrow in ionic ones.", "The remaining notes are on the crystal's structure and ground state.", "The gap in r²SCAN+rVV10 is typically 20 to 30% too narrow, by our tests."], "caution": "Some of these results are doubtful; see the notes after them.", "values": {"refractive_index_at_long_wavelengths": 2.19, "electronic_permittivity": 4.81, "refractive_index_at_589_nm": 2.32, "refractive_index_at_589_nm_by_polarisation": {"at 43° from c": 2.25, "along b": 2.35, "at 26° from a": 2.36}, "birefringence_at_long_wavelengths": 0.084, "birefringence_at_589_nm": 0.109, "abbe_number": null, "onset_of_direct_absorption_at_1_per_μm_eV": 3.3, "onset_above_band_gap_eV": 0.66, "onset_of_direct_absorption_at_10_per_μm_eV": 3.56, "direct_absorption_at_589_nm_per_μm": 0, "efficiency_of_an_ideal_solar_cell_0.5_μm_thick_by_direct_absorption_percent": 3.0}, "structure": {"cell": {"a": 7.694, "b": 4.44, "c": 8.699, "beta": 107.04}, "sites": [["Cs", "1a", 0, 0, 0], ["Cs", "1e", 0.5, 0.5, 0], ["Sr", "1f", 0, 0.5, 0.5], ["Th", "1g", 0.5, 0, 0.5], ["Se", "2m", 0.2523, 0, 0.6934], ["Se", "2n", 0.2852, 0.5, 0.3083]], "relaxed_in": "r²SCAN+rVV10", "starting_structure": "a calculated one from the Alexandria database"}, "ground_state": {"method": "r²SCAN+rVV10", "program": "dft", "energy_above_hull_meV_per_atom": 0, "magnetic_order": "none"}, "notes_on_the_results": {"notes": ["Every transition is moved up by 0.43 eV, which makes the least direct gap 2.66 eV, as in HSE06. The band gap in HSE06 is 2.64 eV, and without phonons nothing is absorbed between the two.", "The transition across r²SCAN+rVV10's least direct gap, at Γ, is weak: its Kane energy 2|p|²/m is 0.02 eV, as a mean over polarisations. The first transition at that point whose mean Kane energy is 1 eV or more lies 0.75 eV higher.", "Direct absorption that is under 1 per μm, but can still matter in a thick piece, begins at the least direct gap of 2.66 eV.", "Some polarisation reaches 1 per μm at 2.90 eV, but from 2.95 to 3.19 eV none does, and only at 3.43 eV do they all. The first polarisation lies at 51° from a and the last at 32° from a, 83° apart. In between, the strongest absorption falls back to 0.76 per μm, at 3.15 eV.", "Up to 10 eV, the mean ε₂, smoothed by 0.1 eV, has peaks of 6.2 at 4.7 eV and 6.3 at 6.7 eV.", "The mean index rises by 0.1144 from 656 to 486 nm, for an Abbe number of 11.6, which doesn't count, since the crystal absorbs at or near those wavelengths.", "Sunlight (AM1.5G) offers 4.6 mA/cm² above the band gap of 2.64 eV, of which a film 500 nm thick on a mirror, with no reflection at its front, absorbs 1.4. With only the radiative loss of a perfect absorber with that gap, a film's efficiency would be 3.0%.", "Spin–orbit coupling, which is left out, narrows the least direct gap by 0.09 eV, and may move the onsets by as much.", "A weaker band lies below the main absorption, and the onset at 1 per μm may be either's."]}, "run_times": {"this_property": ["HSE06 single point with band energies (8 atoms, 45 k-points, bands at 7 k-points): 24 s on 16 vCPUs (AMD EPYC).", "r²SCAN+rVV10 single point with independent-particle optics (8 atoms, 60 k-points, 30-point k-mesh for the optics, 118 bands, k·p interpolation between the k-points): 53 s on 4 vCPUs (AMD EPYC).", "r²SCAN+rVV10 single point with independent-particle optics (8 atoms, 60 k-points, 1 k-point for the optics, 34 empty bands): 31 s on 4 vCPUs (Intel Xeon).", "Together these used 12 vCPU-minutes."]}}